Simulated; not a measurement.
{"formula": "ZrNbC2", "space_group": "P4/mmm", "property": "optical response and colour of a metal", "method": {"name": "r²SCAN", "program": "dft", "known_error": "In our tests on 21 metals, its reflectance near 633 nm missed the measured one by 4 percentage points in the median, but by 19 to 28 in copper, TiN and AuAl₂, and in an earlier test by 38 in VN."}, "notes": ["The spectrum is that of independent particles, without local fields or spin–orbit coupling. The free electrons' damping isn't calculated, but taken as 0.1 eV. The transitions between bands are smeared by 0.1 eV, and their lifetimes, which would smooth peaks and dips, are left out.", "A reflectance is a flat surface's at normal incidence, and the colour is that of its mirror reflection in daylight. They and ε are means over polarisations. The film is free-standing and has that mean ε, and the sunlight is AM1.5G. The sphere is far smaller than the wavelength, and a value for a range is a mean over photon energy. The dip is the lowest clear local minimum from 390 to 750 nm, and its place is only rough.", "The lowest plasmon is taken as the first energy at which ε₁ rises through zero with an ε₂ under 2, or under 5 if that zero is sharp. The strongest peak of energy loss can lie far higher. Over 8 eV ε₁ often grazes zero, so the plasmon can be many eV wide, and another zero could have counted. Its energy hasn't been tested against measurement."], "values": {"unscreened_plasma_energy_of_free_electrons_eV": 6.03, "least_unscreened_plasma_energy_over_polarisations_eV": 5.83, "polarisation_of_plasmon_and_onset": "none, as they are those of the mean ε", "lowest_plasmon_eV": 16.94, "interband_onset_eV": null, "reflectance_percent": {"450 nm": 40, "550 nm": 34, "633 nm": 31, "650 nm": 30}, "permittivity_at_633_nm": {"ε1": 5.3, "ε2": 7.5}, "dip_in_reflectance": {"wavelength_nm": 670, "reflectance_percent": 30}, "interband_ε2": {"0.5 eV": 14, "0.75 eV": 13, "1 eV": 9.2, "1.25 eV": 7.5, "1.5 eV": 6.5, "2 eV": 7.2, "3 eV": 13, "5 eV": 12}, "colour_CIELAB": {"L*": 65, "a*": -1, "b*": -8, "C*": 8}, "sunlight_absorbed_by_an_opaque_piece_percent": 48, "daylight_through_a_10_nm_film_percent": 43, "width_of_hyperbolic_range_eV": 0.0, "absorption_of_a_small_sphere_in_water_um2_per_um3": {"400 to 700 nm": 11, "700 to 1350 nm": 12}, "mean_interband_ε2_from_800_to_2500_nm": 9.9}, "structure": {"cell": {"a": 3.25, "c": 4.576}, "sites": [["Zr", "1a", 0, 0, 0], ["Nb", "1d", 0.5, 0.5, 0.5], ["C", "1b", 0, 0, 0.5], ["C", "1c", 0.5, 0.5, 0]], "relaxed_in": "r²SCAN", "starting_structure": "a calculated one from the Open Quantum Materials Database"}, "ground_state": {"method": "r²SCAN", "program": "dft", "energy_above_hull_meV_per_atom": 33, "magnetic_order": "none"}, "notes_on_the_results": {"notes": ["The free electrons' plasma energy is 6.03 eV (5.8 across c and 6.4 along c). The mean ε₁ first rises through zero at 1.64 eV, but with an ε₂ of 7.2 that is too damped to count as a plasmon. The lowest zero that is sharp, or has little loss, is the plasmon at 16.94 eV.", "Up to 8 eV, the mean ε₂ of the transitions between bands has a local peak of 17 at 3.6 eV. It is already over 1 at 0.3 eV, the lowest energy that is looked at, so no onset is given. A clear window, in which it stays under 1 just above the plasmon, is looked for only where the plasmon lies under 5 eV.", "At 633 nm, depending on the polarisation, it reflects 32% across c and 28% along c, a contrast of 4 points.", "Between 0.5 and 5 eV, a small sphere of it in water absorbs with its most prominent peak at 1.55 eV, where its cross-section for each volume is 22 μm² per μm³ and ε is −3.3 + 6.1i for the polarisation that absorbs most. By 5 eV that cross-section has risen further, to 39. The sphere's plasmon needs ε₁ near −3.5 and a small ε₂.", "From 6.77 eV to 7.61 eV, ε₁ is negative for one polarisation and positive for another, and that is the widest of several such stretches. But to count as hyperbolic it has to be larger in size than ε₂ in both, and no such range is 0.05 eV wide. Within that stretch it comes nearest at 6.97 eV, where ε is −1.8 + 8.4i across c and 1.3 + 6.2i along c.", "The remaining notes are on the crystal's structure and ground state.", "The crystal lies 33 meV per atom above another structure of this formula, one from the Materials Project in space group R-3m."]}, "run_times": {"this_property": ["r²SCAN single point with independent-particle optics (4 atoms, 1,210 k-points, 605-point k-mesh for the optics, 45 bands, k·p interpolation between the k-points): 30 s on 4 vCPUs (AMD EPYC)."]}}